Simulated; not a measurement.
{"formula": "NiSO4", "space_group": "Cmcm", "property": "relaxed structure and ground state", "method": {"name": "r²SCAN+D4", "program": "dft", "in_general": "The crystal is relaxed with density functional theory in a plane-wave PAW code, using r²SCAN+D4, with spin. That is r²SCAN, a meta-GGA functional, with the D4 correction for dispersion forces. DFT starts from a learned potential's guess (PET-MAD or PET-OMat) where that lies near the starting structure, and from the starting structure too where the guess goes far. A few collinear magnetic orders are tried wherever a moment survives, and the relaxation keeps the starting symmetry unless such an order lowers it. All this is at 0 K, for perfectly ordered crystals, without zero-point energy, spin–orbit coupling or a Hubbard U. D4 adds an attraction between pairs of atoms, whose strength goes by their elements, their numbers of neighbours and their estimated charges, and a term for triples. For many elements the pairs' strength can change abruptly with the number of neighbours, which put steps of up to 40 meV per atom in the energies of their measured crystals as we scaled the cells. Such steps turned up with Be, Na, Mg, K, Ca, Cr, Mn, Fe, Co, Ni, Rb, Sr, Tc, Ru, Pd, In, Sn, Cs, Ba, Eu, Re, Os, Tl and Pb, though seldom with some of them. Smaller ones, of up to about 7 meV per atom, also turned up with some of the other elements, most often Mo and W."}, "notes": ["The dispersion term of r²SCAN+D4 can change abruptly with an atom's number of neighbours. As we scaled measured crystals' cells, this put steps of up to 12 meV per atom in the energies of some with Ni. We didn't check this crystal or its elements' references for such a step. One could make its cell and energy wrong."], "values": {"volume_Å3_per_atom": 10.5, "density_g_per_cm3": 4.08, "formation_energy_eV_per_atom": -1.453, "band_gap_eV": 2.72, "least_direct_gap_eV": 2.88, "magnetic_order": "antiferromagnetic", "net_spin_moment_μB_per_formula_unit": 0.0, "largest_atomic_spin_moment_μB": 1.68}, "structure": {"cell": {"a": 5.158, "b": 7.813, "c": 6.251}, "sites": [["Ni", "4a", 0, 0, 0], ["S", "4c", 0, 0.3527, 0.25], ["O", "8f", 0, 0.2524, 0.054], ["O", "8g", 0.2356, 0.4669, 0.25]], "relaxed_in": "r²SCAN+D4", "starting_structure": "a measured one from the Crystallography Open Database", "before_relaxation": {"space_group": "Cmcm", "cell": {"a": 5.155, "b": 7.842, "c": 6.338}, "sites": [["Ni", "4a", 0, 0, 0], ["S", "4c", 0, 0.36, 0.25], ["O", "8f", 0, 0.25, 0.05], ["O", "8g", 0.25, 0.48, 0.25]]}}, "measured": ["Measured at an unlisted temperature: a = 5.155 Å, b = 7.842 Å and c = 6.338 Å (Dimaras, Acta Crystallographica 10, 313, 1957; COD 2310561). The relaxed volume is 1.7% smaller. In the measured cell, the relaxed fractional coordinates put every atom within 0.13 Å of its measured place. One S atom's 4 nearest O in the measured crystal lie at a mean of 1.56 Å, and in the relaxed one the same atoms lie at a mean of 1.48 Å. Either the calculation or the measurement may be at fault, since published coordinates are often much less sure than the cell."], "notes_on_the_results": {"notes": ["Relaxed NiSO₄: space group Cmcm, 12 atoms in the primitive cell, 10.50 Å³ per atom, 4.08 g/cm³", "Neighbours: Ni has 6 O (2 at 2.00 and 4 at 2.09 Å) [NiO₆ octahedron, angles 81 to 99°]. S has 4 O (2 at 1.45 and 2 at 1.51 Å). O1 has 1 S at 1.45 Å and 1 Ni at 2.00 Å (S–O–Ni 132°). O2 has 1 S at 1.51 Å and 2 Ni at 2.09 Å. The shortest Ni–Ni distance is 3.13 Å.", "DFT ends in this structure both from the starting structure and from a learned potential's guess.", "Formation energy: −1.453 eV per atom, from ferromagnetic fcc Ni (space group Fm-3m), orthorhombic S₈ (space group Fddd) and O₂ molecules.", "Magnetism: antiferromagnetic, with no net moment. Spins are parallel out to 3.13 Å, and opposed in all of the Ni–Ni pairs at 4.68 Å and in none at 5.16 Å. The spins form alternating (010) layers, 3.9 Å apart. The moments within atomic spheres, whose radii are about 0.4 of each atom's shortest bond and so grow with it, are Ni ±1.68, O2 ±0.06 μB.", "This is the lowest state found from ten collinear starts. On the structure relaxed from parallel spins, rougher runs with fewer k-points give the states these energies in meV per Ni, by the share of Ni–Ni pairs that are opposed: this order (none at 3.13 Å and all at 4.68 Å), −16.9; all at 3.13 Å and none at 4.68 Å, −13.1; none at 3.13 Å and half at 4.68 Å, −12.5; half at 3.13 Å and half at 4.68 Å, −11.7; parallel, 0. With the full k-points, and relaxed only where that promised a gain, this state lies 16.9 meV per Ni below parallel spins. Relaxing this order promised next to no gain, so its structure is the one to which the parallel start relaxed. The list leaves out further states, from −10.6 up.", "Band gap (r²SCAN+D4): 2.72 eV, indirect. The least direct gap is 2.88 eV. That is in the zone of the magnetic cell, which is twice as large as the crystal's primitive cell and folds its bands."]}, "run_times": {"this_calculation": ["r²SCAN+D4 single point, 15 runs: from 6 s (12 atoms, 48 k-points, light settings) to 20 s (12 atoms, 288 k-points, spin-polarised) on 4 vCPUs (Intel Xeon), summing to 3.0 min.", "r²SCAN+D4 single point (24 atoms, 144 k-points, spin-polarised): 8 s on 16 vCPUs (AMD EPYC).", "r²SCAN+D4 relaxation, 2 runs (12 atoms, spin-polarised): 14 s (48 k-points, 6 steps) and 16 s (72 k-points, 7 steps) on 4 vCPUs (Intel Xeon).", "r²SCAN+D4 single point with band energies, 2 runs (24 atoms, 144 k-points, spin-polarised): 20 s (bands at 73 k-points) and 39 s (bands at 28 k-points) on 16 vCPUs (Intel Xeon).", "Together these used 32 vCPU-minutes."]}}